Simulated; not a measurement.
{"formula": "La3Ni", "space_group": "Cmcm", "property": "electric field gradients and quadrupole couplings", "method": {"name": "r²SCAN", "program": "our DFT code", "known_error": "These runs use our DFT code's usual PAW data, as the ground state did."}, "notes": ["The gradients are for atoms at rest. Vzz is the tensor's principal value of largest size. A coupling is the size of eQVzz/h, for the isotope's tabulated quadrupole moment Q (Stone, IAEA, INDC(NDS)-0833, 2021). A site's number counts its element's sites in the structure's order.", "The gradients are those of the magnetic state, whose order, uneven filling of the orbitals or slight distortion can give a site a gradient or an asymmetry that the structure's symmetry forbids. Where it makes a site's atoms differ, the largest is given. An NQR line leaves out the hyperfine field of that order, which would split it."], "caution": "Some of these results are doubtful; see the notes after them.", "structure": {"cell": {"a": 3.837, "b": 12.51, "c": 10.298}, "sites": [["La", "4c", 0, 0.0945, 0.25], ["La", "8f", 0, 0.3579, 0.072], ["Ni", "4c", 0, 0.7681, 0.25]], "relaxed_in": "r²SCAN", "starting_structure": "a calculated one from the Alexandria database"}, "values": {"sites": {"La1": {"Vzz_1e21_V_per_m2": 5.49, "asymmetry": 0.16, "Vzz_axis": "along c", "isotope": "139La", "quadrupole_coupling_size_MHz": 27.4, "highest_NQR_line_MHz": 5.85}, "La2": {"Vzz_1e21_V_per_m2": 4.59, "asymmetry": 0.07, "Vzz_axis": "at 77° to its shortest bond (to Ni)", "isotope": "139La", "quadrupole_coupling_size_MHz": 22.9, "highest_NQR_line_MHz": 4.9}, "Ni": {"Vzz_1e21_V_per_m2": 5.84, "asymmetry": 0.19, "isotope": "61Ni", "quadrupole_coupling_size_MHz": 22.9, "highest_NQR_line_MHz": 11.5}}}, "ground_state": {"method": "r²SCAN", "program": "our DFT code", "energy_above_hull_meV_per_atom": null, "magnetic_order": "ferrimagnetic", "kind_of_order_is_decided_in_this_method": false}, "notes_on_the_results": {"notes": ["The gradient at Ni is less sure than the known error says. In our repeats of gradients over 0.3 × 10²¹ V/m² that passed our other checks, our DFT code's and VASP's sizes differed by over a quarter at 17 of 48 sites of Ni, against 4% of the sites of most other elements.", "At Ni, a coarser mesh of k-points may change the gradient by up to a quarter, or by 0.04 × 10²¹ V/m² where it is small.", "The remaining notes are on the crystal's structure and ground state.", "The magnetic order is undecided, since a rougher run with opposed spins, which are slight within the atomic spheres, ended near or below parallel spins and wasn't followed up. DFT often gives a metal weak moments that the real one lacks, so this one's may not be real.", "We don't give the energy above the hull, which is in doubt."]}, "run_times": {"this_property": ["Our DFT code, r²SCAN single point with electric field gradients (8 atoms, 1,800 k-points, spin-polarised): 5.0 min on 16 vCPUs (Intel Xeon).", "Our DFT code, r²SCAN single point with electric field gradients on a coarser k-mesh as a check (8 atoms, 800 k-points, spin-polarised): 1.7 min on 16 vCPUs (Intel Xeon).", "Together these used 1.8 vCPU-hours."]}}